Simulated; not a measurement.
{"formula": "Zr5Ni4Al", "space_group": "P4/m", "property": "electric field gradients and quadrupole couplings", "method": {"name": "r²SCAN", "program": "our DFT code", "known_error": "In our tests on 74 crystals, 83 quadrupole couplings of various elements lay typically 10% from the measured ones, and within 25% four times in five, though small ones can be far off."}, "notes": ["The gradients are for atoms at rest. Vzz is the tensor's principal value of largest size. A coupling is the size of eQVzz/h, for the isotope's tabulated quadrupole moment Q (Stone, IAEA, INDC(NDS)-0833, 2021). A site's number counts its element's sites in the structure's order.", "The gradient at Ni is less sure than the known error says. In our repeats of gradients over 0.3 × 10²¹ V/m² that passed our other checks, our DFT code's and VASP's sizes differed by over a quarter at 17 of 48 sites of Ni and 12 of 44 of Ir, against 4% of all others."], "caution": "Some of these results are doubtful; see the notes after them.", "structure": {"cell": {"a": 7.159, "c": 3.317}, "sites": [["Zr", "1a", 0, 0, 0], ["Zr", "4k", 0.1879, 0.3522, 0.5], ["Ni", "4j", 0.1225, 0.6319, 0], ["Al", "1c", 0.5, 0.5, 0]], "relaxed_in": "r²SCAN", "starting_structure": "a calculated one from the Materials Project"}, "values": {"sites": {"Zr1": {"Vzz_1e21_V_per_m2": 5.94, "asymmetry": 0.0, "isotope": "91Zr", "quadrupole_coupling_size_MHz": 25.3, "highest_NQR_line_MHz": 7.58}, "Zr2": {"Vzz_1e21_V_per_m2": 3.13, "asymmetry": 0.41, "isotope": "91Zr", "quadrupole_coupling_size_MHz": 13.3, "highest_NQR_line_MHz": 3.88}, "Ni": {"Vzz_1e21_V_per_m2": -3.79, "asymmetry": 0.99, "isotope": "61Ni", "quadrupole_coupling_size_MHz": 14.9, "highest_NQR_line_MHz": 8.56}, "Al": {"Vzz_1e21_V_per_m2": 0.73, "asymmetry": 0.0, "Vzz_axis": "along c", "isotope": "27Al", "quadrupole_coupling_size_MHz": 2.6, "highest_NQR_line_MHz": 0.781}}}, "ground_state": {"method": "r²SCAN", "program": "our DFT code", "energy_above_hull_meV_per_atom": 15, "magnetic_order": "none"}, "notes_on_the_results": {"notes": ["By Löwdin's projections, Al's p orbital along the axis of Vzz holds 0.81 electrons, and the two across it 0.91 each on average. These counts move charge from anions to cations, so they compare only between sites with like neighbours, and to about 0.03 electron. In our tests an imbalance of under 0.2 electron followed the gradient poorly.", "At Zr1, Zr2 and Ni, a coarser mesh of k-points may change the gradient by up to a quarter, or by 0.04 × 10²¹ V/m² where it is small.", "Where the asymmetry is near 1, Vzz's sign and axis say little.", "The remaining notes are on the crystal's structure and ground state.", "Learned potentials relaxed some other structures of this formula and put them higher, and DFT didn't calculate them, so one may still be lower."]}, "run_times": {"this_property": ["Our DFT code, r²SCAN single point with electric field gradients, 2 runs (10 atoms): 18 s (1,100 k-points) and 31 s (2,176 k-points) on 16 vCPUs (AMD EPYC).", "Our DFT code, r²SCAN single point (10 atoms, 500 k-points): 19 s on 4 vCPUs (AMD EPYC).", "Together these used 14 vCPU-minutes."]}}